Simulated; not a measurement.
{"formula": "NaBaScCl6", "space_group": "P-31c", "property": "electric field gradients and quadrupole couplings", "method": {"name": "r²SCAN+rVV10", "program": "dft", "known_error": "In our tests on 74 crystals, 83 quadrupole couplings of various elements lay typically 10% from the measured ones, and within 25% four times in five, though small ones can be far off."}, "notes": ["The gradients are for atoms at rest. Vzz is the tensor's principal value of largest size. A coupling is the size of eQVzz/h, for the isotope's tabulated quadrupole moment Q (Stone, IAEA, INDC(NDS)-0833, 2021).", "The remaining notes are on the crystal's structure and ground state.", "The gap of a halide in r²SCAN+rVV10 is typically 25 to 35% too narrow, by our tests."], "values": {"sites": {"Na": {"Vzz_1e21_V_per_m2": 0.181, "asymmetry": 0.0, "isotope": "23Na", "quadrupole_coupling_size_MHz": 0.454, "highest_NQR_line_MHz": 0.227}, "Ba": {"Vzz_1e21_V_per_m2": -0.195, "asymmetry": 0.0, "isotope": "137Ba", "quadrupole_coupling_size_MHz": 1.11, "highest_NQR_line_MHz": 0.555}, "Sc": {"Vzz_1e21_V_per_m2": -0.21, "asymmetry": 0.0, "isotope": "45Sc", "quadrupole_coupling_size_MHz": 1.11, "highest_NQR_line_MHz": 0.237}, "Cl": {"Vzz_1e21_V_per_m2": 5.48, "asymmetry": 0.41, "Vzz_axis": "towards a neighbouring Sc", "isotope": "35Cl", "quadrupole_coupling_size_MHz": 10.8, "highest_NQR_line_MHz": 5.56}}}, "structure": {"cell": {"a": 6.846, "c": 12.788}, "sites": [["Na", "2c", "1/3", "2/3", 0.25], ["Ba", "2b", 0, 0, 0], ["Sc", "2d", "2/3", "1/3", 0.25], ["Cl", "12i", 0.0271, 0.3805, 0.6368]], "relaxed_in": "r²SCAN+rVV10", "starting_structure": "a calculated one from the Alexandria database"}, "ground_state": {"method": "r²SCAN+rVV10", "program": "dft", "energy_above_hull_meV_per_atom": 38, "magnetic_order": "none"}, "notes_on_the_results": {"notes": ["By Löwdin's projections, Cl's p orbital along the axis of Vzz holds 1.78 electrons, and the two across it 1.89 each on average. These counts move charge from anions to cations, so they compare only between sites with like neighbours, and to about 0.03 electron. In our tests an imbalance of under 0.2 electron followed the gradient poorly."]}, "run_times": {"this_property": ["r²SCAN+rVV10 single point with electric field gradients (18 atoms, 75 k-points): 33 s on 4 vCPUs (Intel Xeon).", "r²SCAN+rVV10 single point (18 atoms, 75 k-points): 38 s on 4 vCPUs (Intel Xeon).", "Together these used 4.7 vCPU-minutes."]}}